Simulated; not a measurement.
{"formula": "K4CdO3", "space_group": "Cc", "property": "refractive index and optical absorption", "method": {"name": "r²SCAN by independent particles, moved to HSE06's gap, without excitons, local fields, phonons or spin–orbit coupling", "program": "dft", "known_error": "In our tests on 54 crystals with direct gaps over 1.2 eV, it missed the refractive index measured below the gap by 3% on average, while Abbe numbers were about a quarter too high, and absorption near the edge was often only half the measured."}, "notes": ["The onsets share the error of HSE06's gap. In our tests on 31 oxides and halides of Zn, Cd, Ga, In, Ge, Sn or Sb, HSE06's gap was nearly always narrower than the measured one, by 0.55 eV on average.", "The remaining notes are on the crystal's structure and ground state.", "The gap of an oxide of Zn, Cd, In or tetravalent Sn in r²SCAN is often half the real one."], "structure": {"cell": {"a": 12.37, "b": 6.665, "c": 9.308, "beta": 113.63}, "sites": [["K", "4a", 0, 0.1595, 0], ["K", "4a", 0.0969, 0.331, 0.6824], ["K", "4a", 0.1944, 0.2176, 0.3987], ["K", "4a", 0.2717, 0.3419, 0.0823], ["Cd", "4a", 0.3694, 0.1421, 0.8002], ["O", "4a", 0.0369, 0.4933, 0.3962], ["O", "4a", 0.2056, 0.0021, 0.157], ["O", "4a", 0.3243, 0.4423, 0.839]], "relaxed_in": "r²SCAN", "starting_structure": "a calculated one from the Alexandria database"}, "values": {"refractive_index_at_long_wavelengths": 1.75, "electronic_permittivity": 3.05, "refractive_index_at_589_nm": 1.84, "refractive_index_at_589_nm_by_polarisation": {"at 3° from c": 1.77, "along b": 1.84, "nearly perpendicular to the bc plane": 1.92}, "birefringence_at_long_wavelengths": 0.099, "birefringence_at_589_nm": 0.148, "abbe_number": null, "onset_of_direct_absorption_at_1_per_μm_eV": 2.62, "onset_above_band_gap_eV": 0.22, "onset_of_direct_absorption_at_10_per_μm_eV": 3.48, "direct_absorption_at_589_nm_per_μm": 0, "efficiency_of_an_ideal_solar_cell_0.5_μm_thick_by_direct_absorption_percent": 10.6}, "ground_state": {"method": "r²SCAN", "program": "dft", "energy_above_hull_meV_per_atom": 39, "magnetic_order": "none"}, "notes_on_the_results": {"notes": ["Every transition is moved up by 0.89 eV, which makes the least direct gap 2.41 eV, as in HSE06. That is also its band gap.", "The transition across r²SCAN's least direct gap, at Γ, is weak: its Kane energy 2|p|²/m is 0.13 eV, as a mean over polarisations. No transition at that point up to 3.0 eV higher has a mean Kane energy of 1 eV.", "Some polarisation reaches 1 per μm at 2.46 eV, and at 2.85 eV all of them do, a spread of 0.38 eV. The first polarisation lies at 47° from c and the last at 6° from c, 53° apart.", "Up to 9 eV, the mean ε₂, smoothed by 0.1 eV, has peaks of 2.1 at 5.0 eV, 1.9 at 6.2 eV and 2.3 at 7.1 eV.", "The mean index rises by 0.1325 from 656 to 486 nm, for an Abbe number of 6.4, which doesn't count, since the crystal absorbs at or near those wavelengths.", "Sunlight (AM1.5G) offers 7.4 mA/cm² above the band gap of 2.41 eV, of which a film 500 nm thick on a mirror, with no reflection at its front, absorbs 5.5. With only the radiative loss of a perfect absorber with that gap, a film's efficiency would be 10.6%."]}, "run_times": {"this_property": ["HSE06 single point with band energies (16 atoms, 30 k-points, bands at 4 k-points): 32 s on 16 vCPUs (AMD EPYC).", "r²SCAN single point with independent-particle optics (16 atoms, 60 k-points, 141 bands, k·p interpolation between the k-points): 2.6 min on 4 vCPUs (Intel Xeon).", "r²SCAN single point with independent-particle optics (16 atoms, 60 k-points, 1 k-point for the optics, 27 empty bands): 67 s on 4 vCPUs (Intel Xeon).", "Together these used 23 vCPU-minutes."]}}